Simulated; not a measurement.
{"formula": "BaMg4Zn", "space_group": "Pmma", "property": "plasma frequency and Fermi velocity", "method": {"name": "r²SCAN", "program": "The DFT code and BoltzTraP2 26.3.1", "known_error": "In our tests on 28 metals, its plasma frequencies missed the measured ones by 13% in the median and were mostly too high, most of all in the magnets Fe and FeSn, at 1.7 and 2.6 times the measured."}, "notes": ["BoltzTraP2 interpolated the bands from 5412 irreducible k-points. The sums over the Fermi surface are at 300 K, without spin–orbit coupling. The plasma frequency is Drude's, unscreened. All electrons are taken to have one mean free path λ, which isn't calculated. Correlations that make electrons heavier are left out."], "values": {"plasma_frequency_eV": 3.6, "rms_fermi_velocity_1e5_m_per_s": 5.16, "resistivity_times_mean_free_path_1e-16_ohm_m2": 21.4, "lowest_plasma_frequency_eV": 2.25, "highest_plasma_frequency_eV": 4.46, "resistivity_times_mean_free_path_along_best_axis_1e-16_ohm_m2": 15.4, "resistivity_times_mean_free_path_along_worst_axis_1e-16_ohm_m2": 45.7}, "structure": {"cell": {"a": 8.645, "b": 4.594, "c": 8.233}, "sites": [["Ba", "2e", 0.25, 0, 0.4002], ["Mg", "2a", 0, 0, 0], ["Mg", "2f", 0.25, 0.5, 0.045], ["Mg", "4j", 0.0677, 0.5, 0.724], ["Zn", "2e", 0.25, 0, 0.8077]], "relaxed_in": "r²SCAN", "starting_structure": "a calculated one from the Alexandria database"}, "ground_state": {"method": "r²SCAN", "program": "dft", "energy_above_hull_meV_per_atom": 19, "magnetic_order": "none"}, "notes_on_the_results": {"notes": ["The plasma frequency is 4.46 eV along b, 3.73 along a and 2.25 along c, with a root mean square of 3.60. On their own k-mesh, these sums have 0.51 states per eV and atom at the Fermi level.", "The resistivity times λ is 15.4 × 10⁻¹⁶ Ω m² along b, 18.6 along a and 45.7 along c, with a harmonic mean of 21.4."]}, "run_times": {"this_property": ["r²SCAN single point with band energies, 13 runs (12 atoms, 160 k-points): from 10 s (bands at 52 k-points) to 60 s (bands at 1,976 k-points) on 16 vCPUs (AMD EPYC), summing to 6.1 min.", "BoltzTraP2, band interpolation and Boltzmann transport, 5 runs (12 atoms): from 3 s (7 bands, 52 irreducible k-points) to 28 s (8 bands, 1,976 irreducible k-points) on 4 vCPUs, summing to 47 s.", "BoltzTraP2, band interpolation and Boltzmann transport (12 atoms, 8 bands, 5,412 irreducible k-points): 2.0 min on 32 vCPUs (AMD EPYC).", "Together these used 2.8 vCPU-hours."]}}